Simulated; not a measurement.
{"formula": "Ti2MoAu", "space_group": "P4/mmm", "property": "Bader charges", "method": {"name": "r²SCAN, with Bader's analysis of the density", "program": "our DFT code", "known_error": "In our tests on over 100 crystals, our DFT code's and VASP's mean charges of an element differed by 0.01 e in the median, and by about 0.3 e at most, in perchlorates, where our DFT code's match a calculation with all the electrons."}, "notes": ["A Bader charge is not an oxidation state: in a salt it's usually smaller, and in an alloy it also counts how the atoms share the space.", "Our own script averages the atoms' charges, and gives any maximum of the density on a bond between two like atoms of a non-metal or metalloid to those atoms.", "Electrons between the atoms, as in an electride, count as an atom's unless the density has a maximum there.", "The values leave out spin–orbit coupling."], "structure": {"cell": {"a": 3.228, "c": 6.231}, "sites": [["Ti", "2g", 0, 0, 0.2314], ["Mo", "1c", 0.5, 0.5, 0], ["Au", "1d", 0.5, 0.5, 0.5]], "relaxed_in": "r²SCAN", "starting_structure": "a calculated one from the Open Quantum Materials Database"}, "values": {"mean_charges_e": {"Ti": 1.25, "Mo": -1.05, "Au": -1.44}, "mean_basin_volumes_Å3": {"Ti": 10.4, "Mo": 20.5, "Au": 23.5}}, "ground_state": {"method": "r²SCAN", "program": "our DFT code", "energy_above_hull_meV_per_atom": 0, "magnetic_order": "none"}, "run_times": {"this_property": ["Our DFT code, r²SCAN single point with Bader charges (4 atoms, 3,150 k-points): 17 s on 4 vCPUs (AMD EPYC)."]}}